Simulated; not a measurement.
{"formula": "Hf2Zn2In", "space_group": "P4/mbm", "property": "optical response and colour of a metal", "method": {"name": "r²SCAN", "program": "dft", "known_error": "In our tests on 21 metals, its reflectance near 633 nm missed the measured one by 4 percentage points in the median, but by 19 to 28 in copper, TiN and AuAl₂, and in an earlier test by 38 in VN."}, "notes": ["The spectrum is that of independent particles, without local fields or spin–orbit coupling. The free electrons' damping isn't calculated, but taken as 0.1 eV. The transitions between bands are smeared by 0.1 eV, and their lifetimes, which would smooth peaks and dips, are left out.", "A reflectance is a flat surface's at normal incidence, and the colour is that of its mirror reflection in daylight. They and ε are means over polarisations. The film is free-standing and has that mean ε, and the sunlight is AM1.5G. The sphere is far smaller than the wavelength, and a value for a range is a mean over photon energy.", "The lowest plasmon is taken as the first energy at which ε₁ rises through zero with an ε₂ under 2, or under 5 if that zero is sharp. The strongest peak of energy loss can lie far higher. Over 8 eV ε₁ often grazes zero, so the plasmon can be many eV wide, and another zero could have counted. Its energy hasn't been tested against measurement."], "structure": {"cell": {"a": 6.708, "c": 4.114}, "sites": [["Hf", "4g", 0.1663, 0.6663, 0], ["Zn", "4h", 0.3726, 0.8726, 0.5], ["In", "2b", 0, 0, 0.5]], "relaxed_in": "r²SCAN", "starting_structure": "a calculated one from the Alexandria database"}, "values": {"unscreened_plasma_energy_of_free_electrons_eV": 3.28, "least_unscreened_plasma_energy_over_polarisations_eV": 2.99, "polarisation_of_plasmon_and_onset": "along c", "lowest_plasmon_eV": 14.83, "interband_onset_eV": null, "reflectance_percent": {"450 nm": 48, "550 nm": 50, "633 nm": 55, "650 nm": 55}, "permittivity_at_633_nm": {"ε1": 1.6, "ε2": 24}, "interband_ε2": {"0.5 eV": 47, "0.75 eV": 27, "1 eV": 23, "1.25 eV": 22, "1.5 eV": 24, "2 eV": 23, "3 eV": 14, "5 eV": 11}, "colour_CIELAB": {"L*": 77, "a*": 2, "b*": 2, "C*": 3}, "sunlight_absorbed_by_an_opaque_piece_percent": 47, "daylight_through_a_10_nm_film_percent": 23, "width_of_hyperbolic_range_eV": 0.0, "absorption_of_a_small_sphere_in_water_um2_per_um3": {"400 to 700 nm": 14, "700 to 1350 nm": 4.8}, "mean_interband_ε2_from_800_to_2500_nm": 27}, "ground_state": {"method": "r²SCAN", "program": "dft", "energy_above_hull_meV_per_atom": 16, "magnetic_order": "none"}, "notes_on_the_results": {"notes": ["The free electrons' plasma energy is 3.28 eV (3.0 across c and 3.8 along c). The plasmon is given for light polarised along c, where the crystal conducts best. That polarisation's ε₁ first rises through zero at 1.05 eV, but with an ε₂ of 22 that is too damped to count as a plasmon. The lowest zero that is sharp, or has little loss, is the plasmon at 14.83 eV.", "Up to 8 eV, the mean ε₂ of the transitions between bands has local peaks of 47 at 0.5 eV and 27 at 1.8 eV. For light polarised along c, the ε₂ of the transitions between bands is already over 1 at 0.3 eV, the lowest energy that is looked at, so no onset is given. A clear window, in which it stays under 1 just above the plasmon, is looked for only where the plasmon lies under 5 eV.", "At 633 nm, by axis, ε is 2.2 + 29i across c and 0.36 + 14i along c. Depending on the polarisation, it reflects 59% across c and 48% along c, a contrast of 11 points.", "The absorption of a small sphere of it in water has no strong, clear peak between 0.5 and 5 eV, but rises to 43 μm² per μm³ by 5 eV. The sphere's plasmon needs ε₁ near −3.5 and a small ε₂.", "From 2.30 eV to 4.02 eV, ε₁ is negative for one polarisation and positive for another, and that is the widest of several such stretches. But to count as hyperbolic it has to be larger in size than ε₂ in both, and no such range is 0.05 eV wide. Within that stretch it comes nearest at 3.76 eV, where ε is −2.5 + 10i across c and 4.3 + 11i along c.", "The remaining notes are on the crystal's structure and ground state.", "The crystal lies 16 meV per atom above another structure of this formula, one from OQMD in space group Cmmm."]}, "run_times": {"this_property": ["r²SCAN single point with independent-particle optics (10 atoms, 350 k-points, 175-point k-mesh for the optics, 167 bands, k·p interpolation between the k-points): 51 s on 4 vCPUs (AMD EPYC)."]}}